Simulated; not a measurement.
{"formula": "Ba2BiRhO6", "space_group": "Fm-3m", "property": "electric field gradients and quadrupole couplings", "method": {"name": "r²SCAN", "program": "dft", "known_error": "In our tests on 74 crystals, none a known magnet or with a U, 83 quadrupole couplings lay typically 10% from the measured ones, but small ones can be far off, and in four salts with nearly degenerate d orbitals Fe's Mössbauer splittings were mostly 1.6 to 3 times too large."}, "notes": ["The gradients are for atoms at rest. Vzz is the tensor's principal value of largest size. A coupling is the size of eQVzz/h, for the isotope's tabulated quadrupole moment Q (Stone, IAEA, INDC(NDS)-0833, 2021).", "Spin–orbit coupling is left out, which can move the gradients at and beside Bi. In our tests it moved some heavy elements' by next to nothing, and Bi's in Bi₂Se₃ by over half.", "The gradients are those of the magnetic state, whose order, uneven filling of the orbitals or slight distortion can give a site a gradient or an asymmetry that the structure's symmetry forbids. Where it makes a site's atoms differ, the largest is given. An NQR line leaves out the hyperfine field of that order, which would split it.", "The remaining notes are on the crystal's structure and ground state.", "Without a U, r²SCAN can turn an insulating oxide or halide with moments into a metal.", "The magnetic orders were compared without spin–orbit coupling, which is strong on Rh, and can change which is lowest.", "r²SCAN can give a metal moments that are too large, or that the real one lacks, and can choose the wrong order."], "values": {"sites": {"Ba": {"Vzz_1e21_V_per_m2": 0.0}, "Bi": {"Vzz_1e21_V_per_m2": 0.0}, "Rh": {"Vzz_1e21_V_per_m2": 0.0}, "O": {"Vzz_1e21_V_per_m2": 10.2, "asymmetry": 0.0, "Vzz_axis": "along ⟨100⟩ (towards a neighbouring Rh)", "isotope": "17O", "quadrupole_coupling_size_MHz": 6.33, "highest_NQR_line_MHz": 1.9}}}, "structure": {"cell": {"a": 8.45}, "sites": [["Ba", "8c", 0.25, 0.25, 0.25], ["Bi", "4a", 0, 0, 0], ["Rh", "4b", 0.5, 0.5, 0.5], ["O", "24e", 0.2665, 0, 0]], "relaxed_in": "r²SCAN", "starting_structure": "a calculated one from the Open Quantum Materials Database"}, "ground_state": {"method": "r²SCAN", "program": "dft", "energy_above_hull_meV_per_atom": 65, "magnetic_order": "ferromagnetic"}, "notes_on_the_results": {"notes": ["Among the atoms of O, Vzz lies along 3 different directions.", "By Löwdin's projections, O's p orbital along the axis of Vzz holds 1.47 electrons, and the two across it 1.74 each on average. These counts move charge from anions to cations, so they compare only between sites with like neighbours, and to about 0.03 electron. In our tests such counts followed large changes of a gradient, but not always those of about 10%."]}, "run_times": {"this_property": ["r²SCAN single point with electric field gradients, 2 runs (10 atoms, spin-polarised): 13 s (11×11×11 k-mesh) and 19 s (14×14×14 k-mesh) on 16 vCPUs (AMD EPYC).", "r²SCAN single point (10 atoms, 1,024 k-points, spin-polarised): 22 s on 4 vCPUs (AMD EPYC).", "Together these used 10 vCPU-minutes."]}}